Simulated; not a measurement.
{"formula": "EuGaAl3", "space_group": "I4mm", "property": "electric field gradients and quadrupole couplings", "method": {"name": "r²SCAN", "program": "dft", "known_error": "In our tests on 74 crystals, none a known magnet or with a U, 83 quadrupole couplings lay typically 10% from the measured ones, but small ones can be far off, and in four salts with nearly degenerate d orbitals Fe's Mössbauer splittings were mostly 1.6 to 3 times too large."}, "notes": ["The gradients are for atoms at rest. Vzz is the tensor's principal value of largest size. A coupling is the size of eQVzz/h, for the isotope's tabulated quadrupole moment Q (Stone, IAEA, INDC(NDS)-0833, 2021). A site's number counts its element's sites in the structure's order.", "Spin–orbit coupling is left out, which can move the gradients at and beside Eu. In our tests it moved some heavy elements' by next to nothing, and Bi's in Bi₂Se₃ by over half.", "We haven't compared a gradient at Eu with measurement, so the known error doesn't cover it.", "The gradients are those of the magnetic state, whose order, uneven filling of the orbitals or slight distortion can give a site a gradient or an asymmetry that the structure's symmetry forbids. Where it makes a site's atoms differ, the largest is given. An NQR line leaves out the hyperfine field of that order, which would split it.", "The remaining notes are on the crystal's structure and ground state.", "r²SCAN puts Eu's filled 4f levels too high, which narrows the gap of a compound of divalent Eu or closes it, and its volume can be 5% too small.", "r²SCAN can choose the wrong magnetic order in a metal."], "caution": "Some of these results are doubtful; see the notes after them.", "structure": {"cell": {"a": 4.304, "c": 11.018}, "sites": [["Eu", "2a", 0, 0, 0], ["Ga", "2a", 0, 0, 0.3884], ["Al", "2a", 0, 0, 0.6151], ["Al", "4b", 0, 0.5, 0.2539]], "relaxed_in": "r²SCAN", "starting_structure": "a guess, made by putting other elements into another crystal's structure, and relaxing or resizing it with learned potentials"}, "values": {"sites": {"Eu": {"Vzz_1e21_V_per_m2": 3.75, "asymmetry": 0.0, "isotope": "151Eu", "quadrupole_coupling_size_MHz": 81.9, "highest_NQR_line_MHz": 24.6}, "Ga": {"Vzz_1e21_V_per_m2": -0.46, "asymmetry": 0.0, "isotope": "69Ga", "quadrupole_coupling_size_MHz": 1.89, "highest_NQR_line_MHz": 0.943}, "Al1": {"Vzz_1e21_V_per_m2": -0.21, "asymmetry": 0.0, "Vzz_axis": "along c (towards a neighbouring Ga)", "isotope": "27Al", "quadrupole_coupling_size_MHz": 0.756, "highest_NQR_line_MHz": 0.227}, "Al2": {"Vzz_1e21_V_per_m2": -1.61, "asymmetry": 0.36, "Vzz_axis": "along c", "isotope": "27Al", "quadrupole_coupling_size_MHz": 5.7, "highest_NQR_line_MHz": 1.67}}}, "ground_state": {"method": "r²SCAN", "program": "dft", "energy_above_hull_meV_per_atom": 0, "magnetic_order": "ferromagnetic"}, "notes_on_the_results": {"notes": ["By Löwdin's projections, Al1's p orbital along the axis of Vzz holds 0.74 electrons, and the two across it 0.76 each on average; Al2's p orbital along the axis of Vzz holds 0.76 electrons, and the two across it 0.64 each on average. These counts move charge from anions to cations, so they compare only between sites with like neighbours, and to about 0.03 electron. In our tests an imbalance of under 0.2 electron followed the gradient poorly.", "At Eu and Ga, a coarser mesh of k-points may change the gradient by up to a quarter, or by 0.04 × 10²¹ V/m² where it is small."]}, "run_times": {"this_property": ["r²SCAN single point with electric field gradients (5 atoms, 4,000 k-points, spin-polarised): 35 s on 16 vCPUs (Intel Xeon).", "r²SCAN single point with electric field gradients (5 atoms, 1,944 k-points, spin-polarised): 2.3 min on 4 vCPUs (Intel Xeon).", "r²SCAN single point (5 atoms, 1,024 k-points, spin-polarised): 59 s on 4 vCPUs (Intel Xeon).", "Together these used 22 vCPU-minutes."]}}